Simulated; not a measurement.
{"formula": "Ba3CdTa2O9", "space_group": "P-3m1", "property": "refractive index and optical absorption", "method": {"name": "r²SCAN by independent particles, moved to HSE06's gap, without excitons, local fields, phonons or spin–orbit coupling", "program": "dft", "known_error": "In our tests on 54 crystals with direct gaps over 1.2 eV, it missed the refractive index measured below the gap by 3% on average, while Abbe numbers were about a quarter too high, and absorption near the edge was often only half the measured."}, "notes": ["The onsets share the error of HSE06's gap. In our tests on 35 oxides of early transition metals to which it gave over 4 eV, HSE06's gap was always wider than the measured one, mostly an edge of absorption, by 1.0 eV on average.", "The remaining notes are on the crystal's structure and ground state.", "In a wide-gap oxide of Ti, V, Nb, Ta, Mo or W, the gap in r²SCAN is typically 0 to 15% below the measured edge of absorption, by our tests.", "With spin–orbit coupling a gap in r²SCAN is usually too narrow, so it needn't be nearer the real one than the gap without."], "caution": "Some of these results are doubtful; see the notes after them.", "values": {"refractive_index_at_long_wavelengths": 2.04, "electronic_permittivity": 4.16, "refractive_index_at_589_nm": 2.08, "refractive_index_at_589_nm_by_polarisation": {"across c": 2.08, "along c": 2.07}, "birefringence_at_long_wavelengths": 0.015, "birefringence_at_589_nm": 0.017, "abbe_number": 37, "onset_of_direct_absorption_at_1_per_μm_eV": 5.34, "onset_above_band_gap_eV": 0.22, "onset_of_direct_absorption_at_10_per_μm_eV": 5.59, "direct_absorption_at_589_nm_per_μm": 0, "efficiency_of_an_ideal_solar_cell_0.5_μm_thick_by_direct_absorption_percent": 0.0}, "structure": {"cell": {"a": 5.885, "c": 7.273}, "sites": [["Ba", "1a", 0, 0, 0], ["Ba", "2d", "1/3", "2/3", 0.3369], ["Cd", "1b", 0, 0, 0.5], ["Ta", "2d", "1/3", "2/3", 0.832], ["O", "3e", 0.5, 0, 0], ["O", "6i", 0.1767, 0.8233, 0.6864]], "relaxed_in": "r²SCAN", "starting_structure": "a calculated one from the Materials Project"}, "ground_state": {"method": "r²SCAN", "program": "dft", "energy_above_hull_meV_per_atom": 0, "magnetic_order": "none"}, "notes_on_the_results": {"notes": ["Every transition is moved up by 1.03 eV, which makes the least direct gap 5.28 eV, as in HSE06. The band gap in HSE06 is 5.12 eV, and without phonons nothing is absorbed between the two.", "The transition across r²SCAN's least direct gap, at A, is weak: its Kane energy 2|p|²/m is 0.69 eV, as a mean over polarisations (1.0 across c and 0.00 along c). That is summed over the 5 transitions within about 0.03 eV of the lowest. The first transition at that point whose mean Kane energy is 1 eV or more lies 0.15 eV higher.", "Some polarisation reaches 1 per μm at 5.31 eV, and at 5.40 eV all of them do, a spread of 0.09 eV. By axis, it is first reached at 5.31 eV across c and 5.40 eV along c.", "Up to 12 eV, the mean ε₂, smoothed, has peaks of 6.7 at 7.5 eV, 4.9 at 9.4 eV and 5.0 at 10.6 eV.", "Spin–orbit coupling, which is left out, narrows the least direct gap by 0.16 eV, and may move the onsets by as much."]}, "run_times": {"this_property": ["HSE06 single point with band energies (15 atoms, 36 k-points, bands at 5 k-points): 16 s on 16 vCPUs (AMD EPYC).", "r²SCAN single point with independent-particle optics, 2 runs (15 atoms, 100 k-points): 11 s (1 k-point for the optics, 52 empty bands) and 10 min (72 empty bands) on 4 vCPUs (AMD EPYC).", "Together these used 47 vCPU-minutes."]}}